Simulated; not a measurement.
{"formula": "PtF4", "space_group": "Fdd2", "property": "surface energy and band edges", "of": {"face": "(1 1 1)", "terminations": ["F, with F at 0.12 Å and 2 F at 0.43 Å beneath it as cut", "2 F, with Pt at 0.21 Å beneath it as cut"]}, "method": {"name": "r²SCAN on a slab", "program": "dft"}, "notes": ["The cut breaks 3.4 Pt–F (2.04 Å) bonds per nm², for the two new faces together.", "The slab's two sides differ, so its energy and stress are their means, and any pair of numbers is in the order of the terminations.", "The slab is bare and stoichiometric. A learned potential (PET-OMat) chose its cut.", "The values leave out spin–orbit coupling.", "The remaining notes are on the crystal's structure and ground state.", "In our tests on compounds of Rh, Ir, Pd, Pt or Au with oxygen or a halogen, the gap in r²SCAN was typically 30 to 50% narrower than HSE06's, which may itself be too wide.", "With spin–orbit coupling a gap in r²SCAN is usually too narrow, so it needn't be nearer the real one than the gap without."], "caution": "Some of these results are doubtful; see the notes after them.", "structure": {"cell": {"a": 9.289, "b": 9.564, "c": 5.739}, "sites": [["Pt", "8a", 0, 0, 0], ["F", "16b", 0.1181, 0.0858, 0.7768], ["F", "16b", 0.1199, 0.0878, 0.2601]], "relaxed_in": "r²SCAN", "starting_structure": "a measured one from the Crystallography Open Database", "slab": {"atoms": 50, "thickness_A": 21.7, "surface_cell": {"a": 5.46, "b": 5.58, "gamma": 105.7}}}, "values": {"mean_surface_energy_J_per_m2": null, "ionisation_energy_eV": null, "electron_affinity_eV": null}, "ground_state": {"method": "r²SCAN", "program": "dft", "energy_above_hull_meV_per_atom": 0, "magnetic_order": "none"}, "notes_on_the_results": {"notes": ["As cut, the slab has an electric field inside, from a polar cut or from charge that passes between its sides, and it wasn't relaxed. Another termination of this face needn't have one. Such a field tilts a slab's levels, and makes its energy depend on its thickness. So its figures are unreliable, and none is given as a value."], "on_the_method": {"known_error": "None applies, since it gives no value."}}, "run_times": {"this_property": ["The learned potential PET-OMat, first guess at the structure, which DFT may not use (10 atoms): 9 s on 4 vCPUs (Intel Xeon).", "The learned potential PET-OMat, screening and relaxations of candidate slabs, 6 runs (at most 128 atoms): from 69 s (1 face) to 12 min (13 faces) on 16 vCPUs, summing to 23 min.", "r²SCAN single point, 24 runs: from 20 s (60 atoms, 6 k-points, cell with vacuum) to 8.7 min (100 atoms, 63 k-points, cell with vacuum) on 16 vCPUs (AMD EPYC), summing to 46 min.", "r²SCAN single point, 8 runs: from 9 s (10 atoms, 96 k-points) to 44 s (20 atoms, 160 k-points) on 4 vCPUs (AMD EPYC), summing to 2.5 min.", "r²SCAN relaxation in a fixed cell, 2 runs (cell with vacuum): 42 s (60 atoms, 6 k-points, 7 steps) and 3.2 min (100 atoms, 12 k-points, 8 steps) on 16 vCPUs (AMD EPYC).", "r²SCAN single point with band energies (100 atoms, 20 k-points, bands at 22 k-points, cell with vacuum): 3.9 min on 16 vCPUs (AMD EPYC).", "r²SCAN single point with band energies, 2 runs (10 atoms, bands at 1 k-point): 8 s (4×4×4 k-mesh) and 9 s (105 k-points) on 4 vCPUs (AMD EPYC).", "HSE06 single point with band energies (10 atoms, 105 k-points, bands at 3 k-points): 31 s on 16 vCPUs (AMD EPYC).", "HSE06 single point (60 atoms, 6 k-points, cell with vacuum): 25 min on 16 vCPUs (AMD EPYC).", "Together these used 28 vCPU-hours.", "These runs were for 8 cuts of its faces together."]}}